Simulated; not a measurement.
{"formula": "La4CrGa12", "space_group": "Im-3m", "property": "Bader charges", "method": {"name": "r²SCAN, with Bader's analysis of the density", "program": "our DFT code", "known_error": "In our tests on over 100 crystals, our DFT code's and VASP's mean charges of an element differed by 0.01 e in the median, and by about 0.3 e at most, in perchlorates, where our DFT code's match a calculation with all the electrons."}, "notes": ["Sites are numbered by element in the order of the structure's list, and are given only where an element's atoms differ by 0.05 e or more.", "A Bader charge is not an oxidation state: in a salt it's usually smaller, and in an alloy it also counts how the atoms share the space.", "Our own script averages the atoms' charges, and gives any maximum of the density on a bond between two like atoms of a non-metal or metalloid to those atoms.", "Electrons between the atoms, as in an electride, count as an atom's unless the density has a maximum there.", "The remaining notes are on the crystal's structure and ground state.", "r²SCAN puts the magnetic metals Cr, Fe and Co too low in energy beside many of their compounds, so one that has been made can seem unstable, most of all where that element is among its competing phases.", "r²SCAN can give a metal moments that are too large, or that the real one lacks, and can choose the wrong order."], "values": {"mean_charges_e": {"La": 1.33, "Cr": 0.48, "Ga": -0.48}, "charges_of_unlike_sites_e": {"Ga1": -0.44, "Ga2": -0.53}, "mean_basin_volumes_Å3": {"La": 22.1, "Cr": 17.0, "Ga": 21.1}}, "structure": {"cell": {"a": 8.953}, "sites": [["La", "8c", 0.25, 0.25, 0.25], ["Cr", "2a", 0, 0, 0], ["Ga", "12d", 0.25, 0, 0.5], ["Ga", "12e", 0.3096, 0, 0]], "relaxed_in": "r²SCAN", "starting_structure": "a guess, made by putting other elements into another crystal's structure, and relaxing or resizing it with learned potentials"}, "ground_state": {"method": "r²SCAN", "program": "our DFT code", "energy_above_hull_meV_per_atom": 101, "magnetic_order": "antiferromagnetic"}, "run_times": {"this_property": ["Our DFT code, r²SCAN single point with Bader charges (34 atoms, 128 k-points, spin-polarised): 57 s on 16 vCPUs (Intel Xeon)."]}}